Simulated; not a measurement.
{"formula": "Ca2PaH8", "space_group": "Immm", "property": "orbital make-up of the electronic states", "method": {"name": "r²SCAN, with Löwdin's projections of the states", "program": "our DFT code", "known_error": "In our tests on 61 crystals, our DFT code and VASP agreed within 0.05 eV on a centre and 1 point on a share nine times in ten, but another choice of orbitals often changes a share by 10 to 60% of itself, and typically moves a centre by 0.1 eV, or by 0.3 for an early metal's d and 0.7 for a metal's p."}, "notes": ["Our DFT code projects the states on free atoms' orbitals, made orthogonal by Löwdin's method, and our own script averages over energy, so counts and shares are approximate.", "A shell's centre is the mean energy of the middle 80% of its filled states, over all its element's atoms, and its marks are the means around their 10% and 90% points. Its count includes its share of the bonds, so a formally empty shell has one too.", "Energies are from the Fermi level, and states are counted down to −12 eV, or −17 for Pa 6d. A shell may have gaps between its marks, so its centre is a mean and needn't be a level. Weight in a distant band can pull a mark far out, and the centre too.", "In reality the 5f states of Pa are much changed by spin–orbit coupling and by correlation, which are left out, so their figures are only a rough guide.", "Densities of states are of both spins, and are converged to about 5%, except beside narrow peaks and in dips. Those at the Fermi level are averaged over about 0.1 eV, so beside a steep edge they take in its tail.", "The rest of the states lies in shells that aren't named, such as most elements' outer s, or in no orbital, as between the atoms. Most metals' empty p shells aren't projected on, so their neighbours' counts and shares take in part of that weight.", "The empty d shell of Ca is projected on for the shares, and not for the counts.", "The d shells of Ca and Pa are wide enough to take in part of the neighbours' states, so their weight in the filled states and at the Fermi level can be too high.", "The remaining notes are on the crystal's structure and ground state.", "Few compounds of Pa have been made, so a missing competing phase is likelier than usual.", "A partly filled 5f shell has several states in r²SCAN, and a calculation can end in one that is up to 0.1 eV per atom above the lowest, with another gap and another ranking of the magnetic orders. In our tests, r²SCAN's volumes for metals with moments on uranium, plutonium or americium ran from 6% too small to 15% too large.", "The ground state's moments on protactinium are the spins alone, without the orbital moments that spin–orbit coupling brings. The real moments on protactinium, and their order, may be quite different, and in many such metals they vanish.", "r²SCAN can give a metal moments that are too large, or that the real one lacks, and can choose the wrong order."], "caution": "The crystal's structure or ground state is in some doubt; see the notes after the results.", "values": {"filled_shells": {"Pa 6d": {"electrons_per_atom": 3.0, "centre_eV": -4.67, "lower_mark_eV": -5.9, "upper_mark_eV": -3.0}, "Pa 5f": {"electrons_per_atom": 1.8, "centre_eV": -1.59, "lower_mark_eV": -3.9, "upper_mark_eV": -0.1}, "H 1s": {"electrons_per_atom": 1.3, "centre_eV": -4.43, "lower_mark_eV": -6.3, "upper_mark_eV": -2.9}}, "states_at_the_fermi_level_per_eV_per_atom": null, "mean_states_per_eV_per_atom_in_ranges_from_the_fermi_level": {"−1.5 to 0 eV": 0.061, "−0.3 to 0 eV": 0.29, "0 to 0.3 eV": 0.074, "0 to 1.5 eV": 0.48}, "shares_at_the_fermi_level_percent": {"Pa 5f": 80, "Pa 6d": 12, "Ca 3d": 6, "H 1s": 1, "the rest": 1}, "states_at_the_fermi_level_per_eV_per_atom_of_its_element": null}, "structure": {"cell": {"a": 3.589, "b": 5.601, "c": 11.157}, "sites": [["Ca", "4i", 0, 0, 0.3219], ["Pa", "2a", 0, 0, 0], ["H", "4h", 0, 0.2307, 0.5], ["H", "4j", 0.5, 0, 0.1365], ["H", "8l", 0, 0.2591, 0.1536]], "relaxed_in": "r²SCAN", "starting_structure": "a calculated one from the Alexandria database"}, "ground_state": {"method": "r²SCAN", "program": "our DFT code", "energy_above_hull_meV_per_atom": 0, "magnetic_order": "ferromagnetic", "kind_of_order_is_decided_in_this_method": false}, "notes_on_the_results": {"notes": ["No value is given for the states at the Fermi level, since the states vary too steeply with energy there for an average to describe them.", "Within 1.5 eV of the Fermi level the density of states, per eV and atom and averaged over about 0.1 eV, is highest (0.92) at the upper end of that range. Unaveraged, it is under 0.002, as in a gap or a very light band, from about −2.11 to −0.36 eV.", "The remaining notes are on the crystal's structure and ground state.", "The magnetic order is undecided, since an order that lay near or below parallel spins in rougher runs has no final run on this structure.", "The ground state's Fermi level lies about 0.4 eV above a gap of about 1.8 eV, with 1 electron between them for every 11 atoms. DFT can miss strong correlation in the 5f bands of protactinium, so the real states at the Fermi level may be quite different."]}, "run_times": {"this_property": ["Our DFT code, r²SCAN single point with density of states, 2 runs (44 atoms, 120 k-points, 792-point k-mesh for the density of states, spin-polarised): 13 to 18 min each on 32 vCPUs (Intel Xeon).", "Of these, the runs added for the analysis of the shells (methods run: r²SCAN) used 9.4 vCPU-hours.", "Of these, the runs added for the analysis of the Fermi level (methods run: r²SCAN) used 7.0 vCPU-hours.", "A calculation may also rest on runs that weren't added for it."]}}